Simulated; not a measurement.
{"material": "amorphous SmYO₃ on 4H-SiC", "family": "amorphous insulators on GaN and silicon carbide", "design": {"channel": "4H-SiC", "host": "Y", "guest": "Sm", "share": 0.5, "nitrogen": 0}, "what": "one periodic stack of partly crystallised SmYO₃ and 4H-SiC(0001), with two interfaces", "formula": "Sm18Y18C120H24O66Si120", "method": "Quenched from the melt with the learned potential PET-MAD, and partly relaxed in r²SCAN (our DFT code) with the channel's inner planes held. The barriers use this stack's line-up, HSE06 edges for the channel, and dielectric-dependent PBE0 edges for the vibrating glass. The channel is two mirrored halves, whose backs are capped with hydrogen and face each other across a gap.", "check_against_measurements": {"summary": "Barriers for holes were compared with 18 photoemission values from three groups, mostly of simple oxides on GaN. A change of insulator within one group's values was 0.63 eV off, against 1.03 eV for predicting no change, but among the metal oxides alone it was hardly better than predicting no change. Barriers for electrons failed the same check (1.6 eV off, no better than no change), and oxynitrides, the interface's own dipole and the other properties are unchecked.", "properties": {"barrier for holes": {"bar": "missed, with an error in a change of 0.63 eV, where 0.5 was allowed and predicting no change gives 1.03", "least_change_taken_as_resolved": "0.65 eV"}}, "failed": {"barrier for electrons": "an error in a change of 1.63 eV, against a bar of 0.50 and 1.60 for predicting no change"}}, "known_limit": "Against 12 measured cases on GaN and SiC, ten of this method's conduction edges were within about 0.8 eV, as often high as low. MgO's was about 3 eV too low, and that of an oxide of Al and Ti 1.5 eV too high. So a change in the barrier for electrons between insulators was no better than predicting none. Where our DFT code holds a lanthanide's 4f shell in the core, it uses pslibrary's PAW files with an added f projector. That projector was set by agreement with VASP, so a repeat in VASP isn't wholly independent.", "caveats": ["The learned potential treated Sm as Y. DFT has Sm with its 4f shell in the core, so the edges leave out any 4f levels.", "By our own rule, a cell is partly crystallised if its cations' strongest Bragg peak is over half a perfect crystal's. Glassy ones have 0.15 to 0.4 of it, and some lie between.", "The hybrid's gaps of these glasses can miss those of real films by about 2 eV either way. Silica's is 9.9 eV against a measured 8.9 (Afanas'ev and Stesmans, 2000), and MgO's barriers on GaN are 2.3 eV for holes and 0.1 for electrons, against a measured 1.2 and 2.8 (Supardan and colleagues, 2019)."], "caution": "Some of these results are doubtful; see the notes after them.", "quench_ps": 13.8, "partly_crystallised": true, "strongest_bragg_peak_of_the_cations": 0.69, "barriers_ev": {"electrons": -0.166, "holes": 2.461}, "r2scan_gap_at_one_k_point_ev": 1.715, "largest_force_left_ev_angstrom": 0.429, "structure_from_learned_potential": {"lattice_angstrom": [[9.228, 5.328, 0.0], [-9.228, 5.328, 0.0], [0.0, 0.0, 45.159]], "sites_fractional": [["Si", 0.0011, 0.5073, 0.6074], ["Si", 0.1695, 0.8424, 0.6087], ["Si", 0.0003, 0.0023, 0.608], ["Si", 0.1666, 0.3346, 0.598], ["Si", 0.3324, 0.6692, 0.6075], ["Si", 0.3384, 0.1748, 0.6072], ["Si", 0.5007, 0.5009, 0.6081], ["Si", 0.6657, 0.8352, 0.6094], ["Si", 0.5024, 0.0062, 0.6077], ["Si", 0.6665, 0.3382, 0.607], ["Si", 0.8366, 0.6714, 0.6082], ["Si", 0.8329, 0.1688, 0.607], ["C", 0.168, 0.6726, 0.5938], ["C", 0.3351, 0.0054, 0.5935], ["C", 0.1663, 0.1673, 0.5925], ["C", 0.334, 0.5027, 0.5929], ["C", 0.5003, 0.8351, 0.5939], ["C", 0.5012, 0.338, 0.5923], ["C", 0.6675, 0.6699, 0.5943], ["C", 0.8329, 0.0013, 0.594], ["C", 0.6688, 0.1708, 0.5929], ["C", 0.8354, 0.5049, 0.5929], ["C", 0.0019, 0.8379, 0.5935], ["C", 0.0, 0.3376, 0.5931], ["Si", 0.1668, 0.6687, 0.5517], ["Si", 0.3338, 0.0007, 0.5517], ["Si", 0.1665, 0.1656, 0.5503], ["Si", 0.3345, 0.5013, 0.5504], ["Si", 0.5003, 0.8338, 0.5518], ["Si", 0.5008, 0.3342, 0.5512], ["Si", 0.6672, 0.6674, 0.552], ["Si", 0.8322, 0.999, 0.5518], ["Si", 0.6665, 0.1669, 0.5514], ["Si", 0.8336, 0.5014, 0.5514], ["Si", 0.0, 0.8338, 0.5517], ["Si", 0.9989, 0.334, 0.5503], ["C", 0.1667, 0.5, 0.5373], ["C", 0.3333, 0.8333, 0.5373], ["C", 0.1667, 1.0, 0.5373], ["C", 0.3333, 0.3333, 0.5373], ["C", 0.5, 0.6667, 0.5373], ["C", 0.5, 0.1667, 0.5373], ["C", 0.6667, 0.5, 0.5373], ["C", 0.8333, 0.8333, 0.5373], ["C", 0.6667, 1.0, 0.5373], ["C", 0.8333, 0.3333, 0.5373], ["C", 0.0, 0.6667, 0.5373], ["C", 0.0, 0.1667, 0.5373], ["Si", 0.1667, 0.5, 0.4953], ["Si", 0.3333, 0.8333, 0.4953], ["Si", 0.1667, 1.0, 0.4953], ["Si", 0.3333, 0.3333, 0.4953], ["Si", 0.5, 0.6667, 0.4953], ["Si", 0.5, 0.1667, 0.4953], ["Si", 0.6667, 0.5, 0.4953], ["Si", 0.8333, 0.8333, 0.4953], ["Si", 0.6667, 1.0, 0.4953], ["Si", 0.8333, 0.3333, 0.4953], ["Si", 0.0, 0.6667, 0.4953], ["Si", 0.0, 0.1667, 0.4953], ["C", 0.1667, 0.6667, 0.4814], ["C", 0.3333, 0.0, 0.4814], ["C", 0.1667, 0.1667, 0.4814], ["C", 0.3333, 0.5, 0.4814], ["C", 0.5, 0.8333, 0.4814], ["C", 0.5, 0.3333, 0.4814], ["C", 0.6667, 0.6667, 0.4814], ["C", 0.8333, 0.0, 0.4814], ["C", 0.6667, 0.1667, 0.4814], ["C", 0.8333, 0.5, 0.4814], ["C", 0.0, 0.8333, 0.4814], ["C", 0.0, 0.3333, 0.4814], ["Si", 0.1667, 0.6667, 0.4396], ["Si", 0.3333, 0.0, 0.4396], ["Si", 0.1667, 0.1667, 0.4396], ["Si", 0.3333, 0.5, 0.4396], ["Si", 0.5, 0.8333, 0.4396], ["Si", 0.5, 0.3333, 0.4396], ["Si", 0.6667, 0.6667, 0.4396], ["Si", 0.8333, 0.0, 0.4396], ["Si", 0.6667, 0.1667, 0.4396], ["Si", 0.8333, 0.5, 0.4396], ["Si", 0.0, 0.8333, 0.4396], ["Si", 0.0, 0.3333, 0.4396], ["C", 1.0, 0.5, 0.4258], ["C", 0.1667, 0.8333, 0.4258], ["C", 0.0, 0.0, 0.4258], ["C", 0.1667, 0.3333, 0.4258], ["C", 0.3333, 0.6667, 0.4258], ["C", 0.3333, 0.1667, 0.4258], ["C", 0.5, 0.5, 0.4258], ["C", 0.6667, 0.8333, 0.4258], ["C", 0.5, 1.0, 0.4258], ["C", 0.6667, 0.3333, 0.4258], ["C", 0.8333, 0.6667, 0.4258], ["C", 0.8333, 0.1667, 0.4258], ["Si", 1.0, 0.5, 0.3838], ["Si", 0.1667, 0.8333, 0.3838], ["Si", 0.0, 0.0, 0.3838], ["Si", 0.1667, 0.3333, 0.3838], ["Si", 0.3333, 0.6667, 0.3838], ["Si", 0.3333, 0.1667, 0.3838], ["Si", 0.5, 0.5, 0.3838], ["Si", 0.6667, 0.8333, 0.3838], ["Si", 0.5, 1.0, 0.3838], ["Si", 0.6667, 0.3333, 0.3838], ["Si", 0.8333, 0.6667, 0.3838], ["Si", 0.8333, 0.1667, 0.3838], ["C", 0.1667, 0.6667, 0.3699], ["C", 0.3333, 0.0, 0.3699], ["C", 0.1667, 0.1667, 0.3699], ["C", 0.3333, 0.5, 0.3699], ["C", 0.5, 0.8333, 0.3699], ["C", 0.5, 0.3333, 0.3699], ["C", 0.6667, 0.6667, 0.3699], ["C", 0.8333, 0.0, 0.3699], ["C", 0.6667, 0.1667, 0.3699], ["C", 0.8333, 0.5, 0.3699], ["C", 0.0, 0.8333, 0.3699], ["C", 0.0, 0.3333, 0.3699], ["H", 0.1667, 0.6667, 0.3462], ["H", 0.3333, 0.0, 0.3462], ["H", 0.1667, 0.1667, 0.3462], ["H", 0.3333, 0.5, 0.3462], ["H", 0.5, 0.8333, 0.3462], ["H", 0.5, 0.3333, 0.3462], ["H", 0.6667, 0.6667, 0.3462], ["H", 0.8333, 0.0, 0.3462], ["H", 0.6667, 0.1667, 0.3462], ["H", 0.8333, 0.5, 0.3462], ["H", 0.0, 0.8333, 0.3462], ["H", 0.0, 0.3333, 0.3462], ["Si", 0.0037, 0.5044, 0.9996], ["Si", 0.1709, 0.8351, 0.0002], ["Si", 0.0006, 0.9968, 0.9987], ["Si", 0.1605, 0.3291, 0.9997], ["Si", 0.3313, 0.6672, 0.0005], ["Si", 0.3274, 0.1648, 0.9997], ["Si", 0.4924, 0.4979, 0.9991], ["Si", 0.6636, 0.8327, 0.9988], ["Si", 0.5007, 0.0067, 0.9998], ["Si", 0.6699, 0.3362, 0.9992], ["Si", 0.8286, 0.6647, 0.9997], ["Si", 0.8337, 0.1725, 0.0005], ["C", 0.1675, 0.6686, 0.0144], ["C", 0.3332, 0.0021, 0.0144], ["C", 0.1624, 0.1645, 0.0139], ["C", 0.3287, 0.4983, 0.0137], ["C", 0.4994, 0.836, 0.013], ["C", 0.4994, 0.3337, 0.0125], ["C", 0.662, 0.6655, 0.0131], ["C", 0.8328, 0.0006, 0.0123], ["C", 0.667, 0.17, 0.0141], ["C", 0.8342, 0.5016, 0.0134], ["C", 0.9992, 0.8308, 0.0131], ["C", 0.9994, 0.3362, 0.0143], ["Si", 0.1667, 0.6669, 0.0559], ["Si", 0.3333, 0.0004, 0.0558], ["Si", 0.1657, 0.166, 0.0556], ["Si", 0.3325, 0.4995, 0.0556], ["Si", 0.5001, 0.8339, 0.0554], ["Si", 0.5001, 0.3335, 0.0551], ["Si", 0.6656, 0.6664, 0.0553], ["Si", 0.8334, 0.0, 0.0551], ["Si", 0.6666, 0.1674, 0.0558], ["Si", 0.8335, 0.5002, 0.0555], ["Si", 1.0, 0.833, 0.0554], ["Si", 0.0001, 0.334, 0.0558], ["C", 0.1667, 0.5, 0.0696], ["C", 0.3333, 0.8333, 0.0696], ["C", 0.1667, 1.0, 0.0696], ["C", 0.3333, 0.3333, 0.0696], ["C", 0.5, 0.6667, 0.0696], ["C", 0.5, 0.1667, 0.0696], ["C", 0.6667, 0.5, 0.0696], ["C", 0.8333, 0.8333, 0.0696], ["C", 0.6667, 1.0, 0.0696], ["C", 0.8333, 0.3333, 0.0696], ["C", 0.0, 0.6667, 0.0696], ["C", 0.0, 0.1667, 0.0696], ["Si", 0.1667, 0.5, 0.1115], ["Si", 0.3333, 0.8333, 0.1115], ["Si", 0.1667, 1.0, 0.1115], ["Si", 0.3333, 0.3333, 0.1115], ["Si", 0.5, 0.6667, 0.1115], ["Si", 0.5, 0.1667, 0.1115], ["Si", 0.6667, 0.5, 0.1115], ["Si", 0.8333, 0.8333, 0.1115], ["Si", 0.6667, 1.0, 0.1115], ["Si", 0.8333, 0.3333, 0.1115], ["Si", 0.0, 0.6667, 0.1115], ["Si", 0.0, 0.1667, 0.1115], ["C", 0.1667, 0.6667, 0.1255], ["C", 0.3333, 0.0, 0.1255], ["C", 0.1667, 0.1667, 0.1255], ["C", 0.3333, 0.5, 0.1255], ["C", 0.5, 0.8333, 0.1255], ["C", 0.5, 0.3333, 0.1255], ["C", 0.6667, 0.6667, 0.1255], ["C", 0.8333, 0.0, 0.1255], ["C", 0.6667, 0.1667, 0.1255], ["C", 0.8333, 0.5, 0.1255], ["C", 0.0, 0.8333, 0.1255], ["C", 0.0, 0.3333, 0.1255], ["Si", 0.1667, 0.6667, 0.1673], ["Si", 0.3333, 0.0, 0.1673], ["Si", 0.1667, 0.1667, 0.1673], ["Si", 0.3333, 0.5, 0.1673], ["Si", 0.5, 0.8333, 0.1673], ["Si", 0.5, 0.3333, 0.1673], ["Si", 0.6667, 0.6667, 0.1673], ["Si", 0.8333, 0.0, 0.1673], ["Si", 0.6667, 0.1667, 0.1673], ["Si", 0.8333, 0.5, 0.1673], ["Si", 0.0, 0.8333, 0.1673], ["Si", 0.0, 0.3333, 0.1673], ["C", 1.0, 0.5, 0.1811], ["C", 0.1667, 0.8333, 0.1811], ["C", 0.0, 0.0, 0.1811], ["C", 0.1667, 0.3333, 0.1811], ["C", 0.3333, 0.6667, 0.1811], ["C", 0.3333, 0.1667, 0.1811], ["C", 0.5, 0.5, 0.1811], ["C", 0.6667, 0.8333, 0.1811], ["C", 0.5, 1.0, 0.1811], ["C", 0.6667, 0.3333, 0.1811], ["C", 0.8333, 0.6667, 0.1811], ["C", 0.8333, 0.1667, 0.1811], ["Si", 1.0, 0.5, 0.223], ["Si", 0.1667, 0.8333, 0.223], ["Si", 0.0, 0.0, 0.223], ["Si", 0.1667, 0.3333, 0.223], ["Si", 0.3333, 0.6667, 0.223], ["Si", 0.3333, 0.1667, 0.223], ["Si", 0.5, 0.5, 0.223], ["Si", 0.6667, 0.8333, 0.223], ["Si", 0.5, 1.0, 0.223], ["Si", 0.6667, 0.3333, 0.223], ["Si", 0.8333, 0.6667, 0.223], ["Si", 0.8333, 0.1667, 0.223], ["C", 0.1667, 0.6667, 0.237], ["C", 0.3333, 0.0, 0.237], ["C", 0.1667, 0.1667, 0.237], ["C", 0.3333, 0.5, 0.237], ["C", 0.5, 0.8333, 0.237], ["C", 0.5, 0.3333, 0.237], ["C", 0.6667, 0.6667, 0.237], ["C", 0.8333, 0.0, 0.237], ["C", 0.6667, 0.1667, 0.237], ["C", 0.8333, 0.5, 0.237], ["C", 0.0, 0.8333, 0.237], ["C", 0.0, 0.3333, 0.237], ["H", 0.1667, 0.6667, 0.2607], ["H", 0.3333, 0.0, 0.2607], ["H", 0.1667, 0.1667, 0.2607], ["H", 0.3333, 0.5, 0.2607], ["H", 0.5, 0.8333, 0.2607], ["H", 0.5, 0.3333, 0.2607], ["H", 0.6667, 0.6667, 0.2607], ["H", 0.8333, 0.0, 0.2607], ["H", 0.6667, 0.1667, 0.2607], ["H", 0.8333, 0.5, 0.2607], ["H", 0.0, 0.8333, 0.2607], ["H", 0.0, 0.3333, 0.2607], ["O", 0.0391, 0.7975, 0.8539], ["Y", 0.5768, 0.1364, 0.7324], ["O", 0.4765, 0.4971, 0.9625], ["O", 0.1839, 0.8361, 0.9639], ["O", 0.492, 0.5032, 0.6435], ["O", 0.6795, 0.4456, 0.8119], ["Sm", 0.661, 0.4442, 0.8662], ["Sm", 0.2063, 0.0512, 0.6768], ["O", 0.3302, 0.1869, 0.6422], ["O", 0.1826, 0.802, 0.9028], ["O", 0.4387, 0.0219, 0.7703], ["O", 0.471, 0.6383, 0.6992], ["O", 0.0191, 0.4228, 0.699], ["O", 0.1005, 0.4473, 0.8983], ["O", 0.9265, 0.7324, 0.7651], ["Y", 0.5561, 0.5783, 0.8048], ["O", 0.2386, 0.7153, 0.6954], ["Y", 0.6423, 0.6379, 0.9309], ["O", 0.9392, 0.9333, 0.8118], ["Sm", 0.7568, 0.5155, 0.7487], ["O", 0.1509, 0.323, 0.9637], ["Sm", 0.4817, 0.2065, 0.802], ["O", 0.5433, 0.3048, 0.7543], ["O", 0.0098, 0.0142, 0.6441], ["O", 0.786, 0.5239, 0.7001], ["O", 0.0802, 0.1101, 0.8636], ["O", 0.4585, 0.6884, 0.909], ["Sm", 0.2705, 0.8583, 0.734], ["O", 0.5438, 0.4244, 0.9069], ["O", 0.8167, 0.6595, 0.9631], ["O", 0.8443, 0.6771, 0.6444], ["Y", 0.6321, 0.1072, 0.8672], ["Sm", 0.9807, 0.9439, 0.7401], ["O", 0.316, 0.1605, 0.964], ["O", 0.3648, 0.3476, 0.7998], ["Y", 0.7888, 0.0156, 0.8022], ["O", 0.0357, 0.5662, 0.8229], ["Sm", 0.4654, 0.8455, 0.6745], ["O", 0.8471, 0.1801, 0.6429], ["O", 0.8418, 0.8379, 0.9097], ["O", 0.8456, 0.3609, 0.7615], ["Sm", 0.8839, 0.8748, 0.8609], ["Y", 0.3671, 0.8521, 0.9334], ["O", 0.193, 0.4168, 0.7529], ["Y", 0.9904, 0.2553, 0.8693], ["Sm", 0.8596, 0.028, 0.6758], ["O", 0.6551, 0.6501, 0.8522], ["Sm", 0.284, 0.9881, 0.8671], ["O", 0.171, 0.1129, 0.765], ["O", 0.4965, 0.8978, 0.7234], ["O", 0.3784, 0.0713, 0.7081], ["O", 0.0013, 0.5062, 0.6435], ["Y", 0.4873, 0.2313, 0.9354], ["O", 0.3268, 0.6685, 0.9639], ["Sm", 0.003, 0.7858, 0.9343], ["O", 0.5938, 0.8143, 0.7897], ["Y", 0.8344, 0.3615, 0.8109], ["O", 0.7221, 0.9557, 0.854], ["Y", 0.8136, 0.3323, 0.6723], ["Y", 0.0196, 0.678, 0.6774], ["O", 0.0855, 0.8585, 0.7087], ["O", 0.2591, 0.0111, 0.8184], ["O", 0.4207, 0.8925, 0.853], ["O", 0.6668, 0.8384, 0.6466], ["O", 0.7797, 0.8323, 0.7062], ["O", 0.8683, 0.5617, 0.9041], ["O", 0.6673, 0.3437, 0.6423], ["Sm", 0.0597, 0.7834, 0.8046], ["O", 0.8376, 0.0337, 0.7555], ["O", 0.3742, 0.6188, 0.824], ["O", 0.8192, 0.3469, 0.8616], ["O", 0.6825, 0.339, 0.9622], ["O", 0.2265, 0.7328, 0.7796], ["Y", 0.6584, 0.6262, 0.6752], ["O", 0.9972, 0.9805, 0.9622], ["Sm", 0.4309, 0.8746, 0.8034], ["Y", 0.8392, 0.0142, 0.9381], ["O", 0.7622, 0.1535, 0.7033], ["O", 0.4634, 0.0598, 0.9042], ["O", 0.6527, 0.1249, 0.814], ["O", 0.1658, 0.8517, 0.6451], ["O", 0.3284, 0.6578, 0.6435], ["Y", 0.3437, 0.3275, 0.7507], ["O", 0.5012, 0.0222, 0.9637], ["O", 0.5066, 0.0073, 0.6433], ["O", 0.0125, 0.5116, 0.9633], ["O", 0.0045, 0.2688, 0.8166], ["Y", 0.6062, 0.7843, 0.7385], ["O", 0.8227, 0.1586, 0.9032], ["O", 0.5739, 0.5725, 0.7567], ["O", 0.6641, 0.8305, 0.9619], ["Sm", 0.5098, 0.742, 0.8631], ["Y", 0.146, 0.1447, 0.8129], ["Sm", 0.9629, 0.2686, 0.7352], ["O", 0.4968, 0.2149, 0.8537], ["Sm", 0.0424, 0.6075, 0.8738], ["O", 0.0608, 0.1316, 0.7043], ["Y", 0.8688, 0.3659, 0.9322], ["Sm", 0.2752, 0.4909, 0.9345], ["O", 0.836, 0.1852, 0.9642], ["Y", 0.2397, 0.5208, 0.6843], ["Sm", 0.1841, 0.514, 0.7958]]}, "structure_after_r2scan": {"lattice_angstrom": [[9.228, 5.328, 0.0], [-9.228, 5.328, 0.0], [0.0, 0.0, 45.159]], "sites_fractional": [["Si", 1.0, 0.5039, 0.6063], ["Si", 0.1707, 0.8395, 0.6075], ["Si", 0.0008, 0.0007, 0.6072], ["Si", 0.1662, 0.334, 0.598], ["Si", 0.332, 0.6688, 0.6065], ["Si", 0.3383, 0.1747, 0.6069], ["Si", 0.4976, 0.4995, 0.6076], ["Si", 0.663, 0.8333, 0.609], ["Si", 0.5036, 0.0099, 0.6067], ["Si", 0.667, 0.34, 0.6076], ["Si", 0.8363, 0.6704, 0.6077], ["Si", 0.8325, 0.1649, 0.6059], ["C", 0.1671, 0.6701, 0.5931], ["C", 0.3345, 0.0051, 0.5929], ["C", 0.1665, 0.1673, 0.5923], ["C", 0.3332, 0.5023, 0.5924], ["C", 0.4996, 0.8365, 0.5936], ["C", 0.5015, 0.3379, 0.5924], ["C", 0.6663, 0.6683, 0.5944], ["C", 0.8323, 0.9981, 0.5934], ["C", 0.6705, 0.1733, 0.5926], ["C", 0.8348, 0.5042, 0.5927], ["C", 0.0024, 0.8361, 0.5933], ["C", 0.9992, 0.3351, 0.5925], ["Si", 0.1666, 0.6681, 0.5513], ["Si", 0.3336, 0.0008, 0.5514], ["Si", 0.1665, 0.1657, 0.5502], ["Si", 0.334, 0.5008, 0.5501], ["Si", 0.5001, 0.8342, 0.5517], ["Si", 0.501, 0.3341, 0.5512], ["Si", 0.667, 0.6669, 0.552], ["Si", 0.8321, 0.9982, 0.5515], ["Si", 0.6669, 0.1677, 0.5513], ["Si", 0.8334, 0.5012, 0.5514], ["Si", 0.0001, 0.8333, 0.5515], ["Si", 0.9991, 0.3336, 0.55], ["C", 0.1667, 0.5, 0.5373], ["C", 0.3333, 0.8333, 0.5373], ["C", 0.1667, 1.0, 0.5373], ["C", 0.3333, 0.3333, 0.5373], ["C", 0.5, 0.6667, 0.5373], ["C", 0.5, 0.1667, 0.5373], ["C", 0.6667, 0.5, 0.5373], ["C", 0.8333, 0.8333, 0.5373], ["C", 0.6667, 1.0, 0.5373], ["C", 0.8333, 0.3333, 0.5373], ["C", 0.0, 0.6667, 0.5373], ["C", 0.0, 0.1667, 0.5373], ["Si", 0.1667, 0.5, 0.4953], ["Si", 0.3333, 0.8333, 0.4953], ["Si", 0.1667, 1.0, 0.4953], ["Si", 0.3333, 0.3333, 0.4953], ["Si", 0.5, 0.6667, 0.4953], ["Si", 0.5, 0.1667, 0.4953], ["Si", 0.6667, 0.5, 0.4953], ["Si", 0.8333, 0.8333, 0.4953], ["Si", 0.6667, 1.0, 0.4953], ["Si", 0.8333, 0.3333, 0.4953], ["Si", 0.0, 0.6667, 0.4953], ["Si", 0.0, 0.1667, 0.4953], ["C", 0.1667, 0.6667, 0.4814], ["C", 0.3333, 0.0, 0.4814], ["C", 0.1667, 0.1667, 0.4814], ["C", 0.3333, 0.5, 0.4814], ["C", 0.5, 0.8333, 0.4814], ["C", 0.5, 0.3333, 0.4814], ["C", 0.6667, 0.6667, 0.4814], ["C", 0.8333, 0.0, 0.4814], ["C", 0.6667, 0.1667, 0.4814], ["C", 0.8333, 0.5, 0.4814], ["C", 0.0, 0.8333, 0.4814], ["C", 0.0, 0.3333, 0.4814], ["Si", 0.1667, 0.6667, 0.4396], ["Si", 0.3333, 0.0, 0.4396], ["Si", 0.1667, 0.1667, 0.4396], ["Si", 0.3333, 0.5, 0.4396], ["Si", 0.5, 0.8333, 0.4396], ["Si", 0.5, 0.3333, 0.4396], ["Si", 0.6667, 0.6667, 0.4396], ["Si", 0.8333, 0.0, 0.4396], ["Si", 0.6667, 0.1667, 0.4396], ["Si", 0.8333, 0.5, 0.4396], ["Si", 0.0, 0.8333, 0.4396], ["Si", 0.0, 0.3333, 0.4396], ["C", 1.0, 0.5, 0.4258], ["C", 0.1667, 0.8333, 0.4258], ["C", 0.0, 0.0, 0.4258], ["C", 0.1667, 0.3333, 0.4258], ["C", 0.3333, 0.6667, 0.4258], ["C", 0.3333, 0.1667, 0.4258], ["C", 0.5, 0.5, 0.4258], ["C", 0.6667, 0.8333, 0.4258], ["C", 0.5, 1.0, 0.4258], ["C", 0.6667, 0.3333, 0.4258], ["C", 0.8333, 0.6667, 0.4258], ["C", 0.8333, 0.1667, 0.4258], ["Si", 1.0, 0.5, 0.3838], ["Si", 0.1667, 0.8333, 0.3838], ["Si", 0.0, 0.0, 0.3838], ["Si", 0.1667, 0.3333, 0.3838], ["Si", 0.3333, 0.6667, 0.3838], ["Si", 0.3333, 0.1667, 0.3838], ["Si", 0.5, 0.5, 0.3838], ["Si", 0.6667, 0.8333, 0.3838], ["Si", 0.5, 1.0, 0.3838], ["Si", 0.6667, 0.3333, 0.3838], ["Si", 0.8333, 0.6667, 0.3838], ["Si", 0.8333, 0.1667, 0.3838], ["C", 0.1667, 0.6667, 0.3699], ["C", 0.3333, 0.0, 0.3699], ["C", 0.1667, 0.1667, 0.3699], ["C", 0.3333, 0.5, 0.3699], ["C", 0.5, 0.8333, 0.3699], ["C", 0.5, 0.3333, 0.3699], ["C", 0.6667, 0.6667, 0.3699], ["C", 0.8333, 0.0, 0.3699], ["C", 0.6667, 0.1667, 0.3699], ["C", 0.8333, 0.5, 0.3699], ["C", 0.0, 0.8333, 0.3699], ["C", 0.0, 0.3333, 0.3699], ["H", 0.1667, 0.6667, 0.3462], ["H", 0.3333, 0.0, 0.3462], ["H", 0.1667, 0.1667, 0.3462], ["H", 0.3333, 0.5, 0.3462], ["H", 0.5, 0.8333, 0.3462], ["H", 0.5, 0.3333, 0.3462], ["H", 0.6667, 0.6667, 0.3462], ["H", 0.8333, 0.0, 0.3462], ["H", 0.6667, 0.1667, 0.3462], ["H", 0.8333, 0.5, 0.3462], ["H", 0.0, 0.8333, 0.3462], ["H", 0.0, 0.3333, 0.3462], ["Si", 0.002, 0.5047, 0.0002], ["Si", 0.1748, 0.8337, 0.0008], ["Si", 0.0028, 0.9936, 0.9993], ["Si", 0.1583, 0.3269, 0.0003], ["Si", 0.3297, 0.6599, 0.0003], ["Si", 0.3291, 0.165, 0.9999], ["Si", 0.495, 0.4952, 0.0007], ["Si", 0.6632, 0.8293, 0.9995], ["Si", 0.5007, 0.0039, 0.0003], ["Si", 0.6721, 0.3332, 0.9998], ["Si", 0.8277, 0.6613, 0.0013], ["Si", 0.8329, 0.1662, 0.0012], ["C", 0.1684, 0.6658, 0.0147], ["C", 0.3344, 0.0021, 0.0147], ["C", 0.1632, 0.1633, 0.014], ["C", 0.3289, 0.4942, 0.0142], ["C", 0.4978, 0.8321, 0.0128], ["C", 0.5014, 0.3312, 0.0131], ["C", 0.6624, 0.664, 0.0142], ["C", 0.8337, 0.9967, 0.0128], ["C", 0.6674, 0.1663, 0.0145], ["C", 0.8334, 0.4992, 0.0144], ["C", 0.0009, 0.8278, 0.0134], ["C", 0.9975, 0.3345, 0.0143], ["Si", 0.1669, 0.6663, 0.056], ["Si", 0.3335, 0.0005, 0.0559], ["Si", 0.1659, 0.1659, 0.0556], ["Si", 0.3322, 0.4988, 0.0558], ["Si", 0.4995, 0.8331, 0.0553], ["Si", 0.5005, 0.3327, 0.0554], ["Si", 0.6657, 0.6663, 0.0559], ["Si", 0.8335, 0.9993, 0.0553], ["Si", 0.6666, 0.1668, 0.056], ["Si", 0.8333, 0.4995, 0.0559], ["Si", 0.0004, 0.8324, 0.0555], ["Si", 0.9996, 0.334, 0.0558], ["C", 0.1667, 0.5, 0.0696], ["C", 0.3333, 0.8333, 0.0696], ["C", 0.1667, 1.0, 0.0696], ["C", 0.3333, 0.3333, 0.0696], ["C", 0.5, 0.6667, 0.0696], ["C", 0.5, 0.1667, 0.0696], ["C", 0.6667, 0.5, 0.0696], ["C", 0.8333, 0.8333, 0.0696], ["C", 0.6667, 1.0, 0.0696], ["C", 0.8333, 0.3333, 0.0696], ["C", 0.0, 0.6667, 0.0696], ["C", 0.0, 0.1667, 0.0696], ["Si", 0.1667, 0.5, 0.1115], ["Si", 0.3333, 0.8333, 0.1115], ["Si", 0.1667, 1.0, 0.1115], ["Si", 0.3333, 0.3333, 0.1115], ["Si", 0.5, 0.6667, 0.1115], ["Si", 0.5, 0.1667, 0.1115], ["Si", 0.6667, 0.5, 0.1115], ["Si", 0.8333, 0.8333, 0.1115], ["Si", 0.6667, 1.0, 0.1115], ["Si", 0.8333, 0.3333, 0.1115], ["Si", 0.0, 0.6667, 0.1115], ["Si", 0.0, 0.1667, 0.1115], ["C", 0.1667, 0.6667, 0.1255], ["C", 0.3333, 0.0, 0.1255], ["C", 0.1667, 0.1667, 0.1255], ["C", 0.3333, 0.5, 0.1255], ["C", 0.5, 0.8333, 0.1255], ["C", 0.5, 0.3333, 0.1255], ["C", 0.6667, 0.6667, 0.1255], ["C", 0.8333, 0.0, 0.1255], ["C", 0.6667, 0.1667, 0.1255], ["C", 0.8333, 0.5, 0.1255], ["C", 0.0, 0.8333, 0.1255], ["C", 0.0, 0.3333, 0.1255], ["Si", 0.1667, 0.6667, 0.1673], ["Si", 0.3333, 0.0, 0.1673], ["Si", 0.1667, 0.1667, 0.1673], ["Si", 0.3333, 0.5, 0.1673], ["Si", 0.5, 0.8333, 0.1673], ["Si", 0.5, 0.3333, 0.1673], ["Si", 0.6667, 0.6667, 0.1673], ["Si", 0.8333, 0.0, 0.1673], ["Si", 0.6667, 0.1667, 0.1673], ["Si", 0.8333, 0.5, 0.1673], ["Si", 0.0, 0.8333, 0.1673], ["Si", 0.0, 0.3333, 0.1673], ["C", 1.0, 0.5, 0.1811], ["C", 0.1667, 0.8333, 0.1811], ["C", 0.0, 0.0, 0.1811], ["C", 0.1667, 0.3333, 0.1811], ["C", 0.3333, 0.6667, 0.1811], ["C", 0.3333, 0.1667, 0.1811], ["C", 0.5, 0.5, 0.1811], ["C", 0.6667, 0.8333, 0.1811], ["C", 0.5, 1.0, 0.1811], ["C", 0.6667, 0.3333, 0.1811], ["C", 0.8333, 0.6667, 0.1811], ["C", 0.8333, 0.1667, 0.1811], ["Si", 1.0, 0.5, 0.223], ["Si", 0.1667, 0.8333, 0.223], ["Si", 0.0, 0.0, 0.223], ["Si", 0.1667, 0.3333, 0.223], ["Si", 0.3333, 0.6667, 0.223], ["Si", 0.3333, 0.1667, 0.223], ["Si", 0.5, 0.5, 0.223], ["Si", 0.6667, 0.8333, 0.223], ["Si", 0.5, 1.0, 0.223], ["Si", 0.6667, 0.3333, 0.223], ["Si", 0.8333, 0.6667, 0.223], ["Si", 0.8333, 0.1667, 0.223], ["C", 0.1667, 0.6667, 0.237], ["C", 0.3333, 0.0, 0.237], ["C", 0.1667, 0.1667, 0.237], ["C", 0.3333, 0.5, 0.237], ["C", 0.5, 0.8333, 0.237], ["C", 0.5, 0.3333, 0.237], ["C", 0.6667, 0.6667, 0.237], ["C", 0.8333, 0.0, 0.237], ["C", 0.6667, 0.1667, 0.237], ["C", 0.8333, 0.5, 0.237], ["C", 0.0, 0.8333, 0.237], ["C", 0.0, 0.3333, 0.237], ["H", 0.1667, 0.6667, 0.2607], ["H", 0.3333, 0.0, 0.2607], ["H", 0.1667, 0.1667, 0.2607], ["H", 0.3333, 0.5, 0.2607], ["H", 0.5, 0.8333, 0.2607], ["H", 0.5, 0.3333, 0.2607], ["H", 0.6667, 0.6667, 0.2607], ["H", 0.8333, 0.0, 0.2607], ["H", 0.6667, 0.1667, 0.2607], ["H", 0.8333, 0.5, 0.2607], ["H", 0.0, 0.8333, 0.2607], ["H", 0.0, 0.3333, 0.2607], ["O", 0.0467, 0.7718, 0.8555], ["Y", 0.5723, 0.0943, 0.7312], ["O", 0.4843, 0.4916, 0.9644], ["O", 0.1982, 0.8362, 0.9648], ["O", 0.4794, 0.5001, 0.6431], ["O", 0.6914, 0.4271, 0.811], ["Sm", 0.6676, 0.4251, 0.8682], ["Sm", 0.2094, 0.0392, 0.6762], ["O", 0.3334, 0.1897, 0.6419], ["O", 0.1956, 0.7757, 0.9044], ["O", 0.4318, 0.9884, 0.7691], ["O", 0.4572, 0.5558, 0.7041], ["O", 0.032, 0.3724, 0.6921], ["O", 0.1068, 0.4115, 0.8982], ["O", 0.9605, 0.7093, 0.7622], ["Y", 0.5678, 0.5584, 0.8057], ["O", 0.2252, 0.6768, 0.695], ["Y", 0.6471, 0.6287, 0.9328], ["O", 0.9486, 0.9116, 0.8091], ["Sm", 0.7717, 0.4898, 0.7476], ["O", 0.1392, 0.3185, 0.9643], ["Sm", 0.4833, 0.1818, 0.7997], ["O", 0.5452, 0.2725, 0.7502], ["O", 0.0132, 0.0073, 0.6432], ["O", 0.8012, 0.4992, 0.6981], ["O", 0.0978, 0.0886, 0.8634], ["O", 0.4733, 0.6854, 0.9117], ["Sm", 0.253, 0.8118, 0.7351], ["O", 0.5316, 0.4106, 0.9082], ["O", 0.8109, 0.6501, 0.965], ["O", 0.8448, 0.675, 0.6442], ["Y", 0.6362, 0.0879, 0.8671], ["Sm", 0.985, 0.9217, 0.7408], ["O", 0.3226, 0.1669, 0.964], ["O", 0.3686, 0.3365, 0.7993], ["Y", 0.7976, 0.9956, 0.8008], ["O", 0.042, 0.5361, 0.8242], ["Sm", 0.4466, 0.8562, 0.6729], ["O", 0.8442, 0.1662, 0.6417], ["O", 0.8436, 0.818, 0.9108], ["O", 0.8658, 0.3457, 0.7628], ["Sm", 0.8925, 0.8532, 0.8612], ["Y", 0.3802, 0.8364, 0.9351], ["O", 0.2033, 0.3977, 0.7525], ["Y", 0.9905, 0.2216, 0.8694], ["Sm", 0.8479, 0.0001, 0.6751], ["O", 0.6692, 0.6329, 0.8521], ["Sm", 0.2865, 0.9761, 0.8688], ["O", 0.1919, 0.1025, 0.7636], ["O", 0.4917, 0.8526, 0.7238], ["O", 0.3871, 0.0149, 0.7022], ["O", 0.9977, 0.4963, 0.6423], ["Y", 0.4951, 0.2143, 0.9371], ["O", 0.3227, 0.6466, 0.9638], ["Sm", 0.0063, 0.7516, 0.9362], ["O", 0.6075, 0.7847, 0.7893], ["Y", 0.8399, 0.3371, 0.8112], ["O", 0.7367, 0.9468, 0.8528], ["Y", 0.8158, 0.3143, 0.6706], ["Y", 0.0206, 0.6658, 0.6745], ["O", 0.0849, 0.8373, 0.707], ["O", 0.263, 0.99, 0.8184], ["O", 0.4275, 0.8756, 0.8536], ["O", 0.6563, 0.834, 0.6457], ["O", 0.7695, 0.788, 0.7051], ["O", 0.8683, 0.5264, 0.9051], ["O", 0.6711, 0.356, 0.6432], ["Sm", 0.0714, 0.7562, 0.8052], ["O", 0.8354, 0.0115, 0.7542], ["O", 0.3872, 0.5973, 0.8261], ["O", 0.8268, 0.3182, 0.8612], ["O", 0.6891, 0.333, 0.9629], ["O", 0.2335, 0.6977, 0.781], ["Y", 0.6544, 0.5791, 0.6743], ["O", 0.003, 0.9748, 0.9631], ["Sm", 0.4426, 0.8468, 0.8035], ["Y", 0.843, 0.9976, 0.9391], ["O", 0.7543, 0.1323, 0.702], ["O", 0.4762, 0.0475, 0.9047], ["O", 0.6576, 0.1022, 0.8125], ["O", 0.1758, 0.8432, 0.6441], ["O", 0.329, 0.6579, 0.6424], ["Y", 0.3647, 0.3297, 0.7484], ["O", 0.5026, 0.0196, 0.9642], ["O", 0.5131, 0.0287, 0.6419], ["O", 0.0039, 0.5207, 0.9638], ["O", 0.0056, 0.2339, 0.8169], ["Y", 0.599, 0.7385, 0.7368], ["O", 0.8267, 0.1354, 0.9038], ["O", 0.5868, 0.5435, 0.7585], ["O", 0.6628, 0.8228, 0.9626], ["Sm", 0.5218, 0.7268, 0.8647], ["Y", 0.1538, 0.1232, 0.8111], ["Sm", 0.9766, 0.2479, 0.7333], ["O", 0.5045, 0.1962, 0.8534], ["Sm", 0.0553, 0.5775, 0.8746], ["O", 0.0601, 0.1026, 0.7048], ["Y", 0.8825, 0.3474, 0.9345], ["Sm", 0.2948, 0.4614, 0.9332], ["O", 0.8333, 0.1681, 0.9648], ["Y", 0.2563, 0.5003, 0.6794], ["Sm", 0.1925, 0.4767, 0.7973]]}, "definitions": "The barrier for holes is the channel's valence edge less the insulator's, and that for electrons is the insulator's conduction edge less the channel's. By our own rule, the glass's valence edge passes over one filled level for every 20 anions, which in oxides usually puts it 0.2 to 0.7 eV under the highest, and with nitrogen can put it further. Its conduction edge passes over up to as many empty levels that are spread over fewer than ten atoms.", "notes_on_the_results": {"caveats": ["Half or more of this design's stacks partly crystallised, so its mean barriers aren't those of a wholly amorphous insulator."]}, "run_times": ["r²SCAN and HSE06 on the channel's crystal in our DFT code (8 atoms): 8 s on 16 vCPUs (Intel Xeon).", "melt, quench and vibrations of the glass with PET-MAD, 6 runs (95 atoms): 977 to 1,296 s each on 4 vCPUs (AMD EPYC, Intel Xeon).", "r²SCAN relaxation of the glass in our DFT code, 6 runs (95 atoms): 99 to 874 s each on 16 vCPUs (AMD EPYC, Intel Xeon).", "levels of the glass in our DFT code, once with HSE06 and twice with dielectric-dependent PBE0, 6 runs (95 atoms): 330 to 660 s each on 16 vCPUs (Intel Xeon).", "melt and quench of the insulator on the channel with PET-MAD, 10 runs (270 atoms): 1,157 to 1,485 s each on 16 vCPUs (AMD EPYC).", "r²SCAN relaxation of the stack in our DFT code, 10 runs (366 atoms): 312 to 832 s each on 16 vCPUs (Intel Xeon)."]}